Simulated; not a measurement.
{"material": "amorphous SiO₂/largely crystalline HfO₂ with an oxide layer of 75% Tc and 25% B", "family": "dipole layers between amorphous silica and largely crystalline hafnia", "design": {"dopant": "B", "codopant": "Tc", "share": 75}, "added_cations_1e14_per_cm2": {"B": 1.81, "Tc": 5.44}, "method": "Learned potentials made this structure. NEP89 quenched the two films, and PET-MAD relaxed them, and then, with every mass set to 25 u, melted the middle of the stack at 5000 K, held it at 3200 K for 4.5 ps, cooled it to 1400 K in 9 ps and then to 100 K, and relaxed it. r²SCAN at 500 eV (PAW, Γ point, dipole correction) then relaxed it for up to 12 steps, towards 0.12 eV/Å. Atoms tagged 0 stayed where the potentials put them, and those tagged 2 moved as one body. The undoped stacks' and crystalline oxides' values were calculated beforehand in the DFT code, with the same PAW files. A threshold shift is the vacuum step of a blank, which is the same stack with a layer of HfO₂, less this stack's. In trials with Tc alone, no chain of bonds joined the silica to the hafnia in 8 of 11 cells. The shift of such a cell is that of two separate faces with the oxide between them, and not of a bonded gate stack.", "check_against_measurements": "This method missed its check: for six elements, differences between mean shifts were 0.32 V off, where 0.25 was allowed and predicting no change gives 0.44. That supports a large change's direction, and not its size. The other quantities are unchecked. No measured shift was compared for B. No measured shift was compared for Tc.", "limits": "There is no silicon channel, gate metal or fixed charge, and the layer was put at the interface by hand. The potentials have no explicit long-range electrostatics. PET-MAD's energies favour large dipoles more than r²SCAN's do, so it probably exaggerates differences between layers. The slab's free faces can set its gap. The melt's height is fixed by an assumed volume for each oxide, which the added thickness mostly repeats.", "note": "This is one small glass. Its step scatters from glass to glass by 0.6 to 1.2 V, depending on the layer, so only the mean of many is a prediction. A state's shares are as the DFT code divides it among the atoms, and another division would give other shares.", "zero_of_the_shifts": "The blank only adds HfO₂ to HfO₂, which should shift nothing, yet its vacuum step lies 0.26 ± 0.05 V from that of the stack with no layer, for an unknown cause. So the zero of these shifts is unsure by about that much, and those from the blank were mostly more negative than the measured ones.", "r2SCAN": {"vacuum_step_hafnia_less_silica_eV": -0.027, "slab_gap_eV": 1.009, "highest_filled_state_shares": {"Si": 0.0, "O": 0.95, "Hf": 0.05, "B": 0.0, "Tc": 0.0}, "lowest_empty_state_shares": {"Si": 0.0, "O": 0.46, "Hf": 0.04, "B": 0.0, "Tc": 0.5}, "threshold_shift_V": -1.481, "largest_force_left_eV_per_angstrom": 0.398, "dopants": {"B": {"effective_coordination_number": 2.98, "oxygen_bond_angstrom": 1.374, "share_of_its_oxygens_on_Si": 0.17, "share_of_its_oxygens_on_Hf": 0.83}, "Tc": {"effective_coordination_number": 3.82, "oxygen_bond_angstrom": 1.714, "share_of_its_oxygens_on_Si": 0.12, "share_of_its_oxygens_on_Hf": 0.32}}, "Si_O_Si_bridges": 46, "oxygens_on_one_Si": 4, "O_O_bonds": 0}, "structure_from_the_learned_potentials": {"cell_angstrom": [10.5, 10.5, 32.0], "elements": "Si O O O O O O Si O Si O O Si O Si Si O O O O O O O Si O Si Si Si O Si O O Si O Si O O O Si Si O O O O O O Si Si O O O O O O Si Si O O O O O Si Si O O O O Si O Si O Si O Hf Hf O Hf Hf Hf O O Hf Hf O O Hf Hf O Hf O O O O O O O Hf O Hf Hf O O O Hf O O O O O O Hf O O Hf O O O Hf O O O Hf O O O Hf O Hf O O O O O O O Hf Hf O Hf Hf O O O O O O O O O O B O O O O O O O O O O Tc O O O O Tc B O O O Tc Tc Tc O Tc", "tags": "00010101010100010110011010101001110000010110100111100011001011001011111012222121222122121121212221111221221122111111122222211221112121211221211111111111111111111111111111111111", "positions_angstrom": [[4.192, 7.309, 6.492], [10.113, 2.678, 7.168], [5.676, 0.878, 5.37], [3.834, 3.244, 10.161], [7.445, 2.252, 6.876], [1.61, 9.702, 14.845], [2.158, 2.069, 6.646], [4.996, 8.564, 12.118], [2.629, 6.923, 6.264], [1.394, 2.262, 12.687], [1.363, 6.406, 8.593], [2.49, 5.414, 10.867], [7.486, 5.762, 8.826], [6.693, 7.176, 8.713], [5.198, 10.013, 6.189], [8.398, 0.321, 9.984], [8.448, 8.192, 6.626], [7.706, 5.144, 10.294], [8.94, 7.033, 11.651], [10.499, 6.681, 6.225], [5.989, 3.708, 5.502], [2.981, 2.104, 13.112], [0.94, 7.531, 11.033], [3.377, 1.341, 7.442], [10.148, 9.018, 12.95], [1.363, 6.176, 6.965], [9.725, 0.063, 12.612], [5.959, 2.256, 6.252], [3.551, 8.998, 12.774], [1.162, 3.162, 7.328], [6.44, 9.789, 7.21], [9.052, 4.533, 12.525], [1.202, 6.145, 10.182], [9.639, 0.127, 10.994], [8.837, 1.728, 7.473], [5.156, 6.067, 6.133], [8.263, 9.516, 9.028], [6.666, 4.734, 7.872], [5.213, 7.354, 9.33], [10.258, 4.836, 13.599], [4.788, 8.552, 5.586], [5.714, 1.784, 12.758], [4.871, 5.855, 10.035], [4.737, 2.256, 7.352], [7.042, 0.609, 10.823], [1.644, 3.34, 8.884], [6.424, 5.077, 6.278], [6.758, 0.565, 12.416], [8.229, 0.522, 13.153], [5.346, 7.063, 12.636], [0.883, 3.687, 13.263], [8.926, 6.031, 8.143], [8.643, 1.626, 9.08], [3.774, 10.405, 6.858], [4.483, 2.781, 13.135], [8.997, 5.454, 11.208], [4.245, 7.67, 8.09], [7.83, 5.786, 5.778], [5.023, 8.468, 10.498], [1.404, 4.589, 6.642], [0.325, 6.36, 13.309], [10.366, 7.558, 12.28], [8.938, 6.659, 6.632], [8.978, 0.225, 6.86], [0.374, 1.082, 13.152], [2.813, 1.052, 8.94], [10.393, 5.209, 10.413], [2.485, 2.383, 9.839], [1.521, 2.098, 11.086], [3.967, 4.741, 10.827], [6.822, 4.933, 14.034], [8.029, 9.513, 7.418], [2.125, 9.556, 20.758], [9.59, 1.528, 26.203], [4.342, 9.361, 25.102], [0.844, 7.922, 26.627], [6.091, 1.526, 26.204], [8.597, 4.089, 19.024], [9.59, 6.777, 26.202], [2.083, 4.64, 20.659], [2.592, 8.244, 24.81], [7.84, 9.364, 25.106], [2.592, 6.774, 26.199], [9.126, 7.105, 21.506], [0.838, 5.481, 26.569], [0.841, 4.11, 25.101], [2.424, 0.34, 22.494], [7.836, 5.484, 26.576], [2.673, 5.542, 22.48], [7.916, 1.585, 22.946], [7.842, 2.676, 26.629], [2.254, 4.424, 15.598], [6.092, 2.996, 24.814], [6.992, 4.308, 20.069], [7.843, 7.925, 26.63], [4.341, 7.922, 26.628], [7.84, 4.114, 25.104], [6.579, 7.426, 15.149], [9.463, 0.519, 22.559], [8.748, 0.361, 19.454], [5.61, 2.441, 21.798], [2.592, 2.994, 24.809], [4.339, 2.673, 26.628], [0.231, 1.841, 17.578], [7.836, 0.235, 26.578], [9.579, 0.275, 24.618], [4.307, 10.294, 22.888], [6.201, 6.498, 21.64], [0.844, 2.672, 26.627], [2.587, 0.27, 24.617], [7.504, 8.448, 21.225], [0.84, 9.483, 22.942], [7.916, 4.456, 22.94], [6.206, 4.33, 21.915], [0.917, 6.715, 22.622], [0.726, 1.576, 22.854], [6.684, 9.599, 16.855], [0.842, 9.36, 25.101], [9.59, 8.249, 24.814], [6.087, 0.274, 24.618], [0.838, 0.232, 26.571], [4.341, 4.112, 25.101], [2.588, 5.52, 24.616], [7.145, 0.068, 20.721], [3.714, 8.143, 15.533], [6.092, 6.774, 26.203], [6.085, 5.523, 24.616], [6.176, 0.719, 22.41], [7.823, 9.405, 22.965], [10.062, 5.657, 18.524], [4.342, 0.231, 26.574], [9.865, 1.519, 20.732], [6.092, 8.247, 24.814], [4.297, 4.461, 22.897], [9.579, 5.524, 24.617], [0.482, 8.187, 21.369], [9.665, 5.424, 22.487], [9.591, 2.998, 24.814], [2.592, 1.525, 26.201], [0.869, 2.841, 21.226], [4.341, 5.48, 26.572], [3.011, 9.015, 18.233], [9.811, 4.352, 20.797], [0.881, 4.197, 22.911], [2.251, 5.526, 17.882], [8.706, 7.653, 16.653], [4.455, 5.708, 15.092], [9.533, 9.56, 20.958], [1.93, 1.836, 16.02], [4.606, 3.03, 14.759], [5.111, 7.353, 21.529], [2.095, 1.042, 18.411], [3.813, 6.996, 21.789], [2.497, 1.677, 21.02], [4.501, 4.224, 12.325], [10.081, 0.05, 18.018], [6.036, 9.641, 12.708], [8.73, 2.172, 18.538], [6.242, 6.968, 17.828], [9.869, 2.794, 16.114], [7.994, 8.712, 19.154], [5.798, 6.241, 14.249], [9.633, 4.87, 15.065], [3.79, 3.216, 17.446], [4.521, 0.298, 19.508], [8.38, 4.424, 17.046], [1.178, 5.355, 19.123], [9.25, 4.023, 16.087], [4.118, 0.287, 15.079], [5.491, 8.6, 21.129], [1.256, 6.982, 19.902], [3.158, 3.06, 15.911], [7.365, 8.191, 17.513], [3.24, 9.433, 14.581], [0.704, 3.363, 18.9], [2.942, 10.317, 19.281]]}, "structure_after_r2SCAN": {"cell_angstrom": [10.5, 10.5, 32.0], "elements": "Si O O O O O O Si O Si O O Si O Si Si O O O O O O O Si O Si Si Si O Si O O Si O Si O O O Si Si O O O O O O Si Si O O O O O O Si Si O O O O O Si Si O O O O Si O Si O Si O Hf Hf O Hf Hf Hf O O Hf Hf O O Hf Hf O Hf O O O O O O O Hf O Hf Hf O O O Hf O O O O O O Hf O O Hf O O O Hf O O O Hf O O O Hf O Hf O O O O O O O Hf Hf O Hf Hf O O O O O O O O O O B O O O O O O O O O O Tc O O O O Tc B O O O Tc Tc Tc O Tc", "tags": "00010101010100010110011010101001110000010110100111100011001011001011111012222121222122121121212221111221221122111111122222211221112121211221211111111111111111111111111111111111", "positions_angstrom": [[4.192, 7.309, 6.492], [10.113, 2.678, 7.168], [5.676, 0.878, 5.37], [3.892, 3.259, 10.048], [7.445, 2.252, 6.876], [1.875, 9.98, 14.984], [2.158, 2.069, 6.646], [5.047, 8.607, 12.157], [2.629, 6.923, 6.264], [1.548, 2.252, 12.739], [1.363, 6.406, 8.593], [2.515, 5.38, 10.836], [7.486, 5.762, 8.826], [6.693, 7.176, 8.713], [5.198, 10.013, 6.189], [8.448, 0.314, 9.989], [8.448, 8.192, 6.626], [7.741, 5.163, 10.306], [8.997, 6.987, 11.719], [10.499, 6.681, 6.225], [5.989, 3.708, 5.502], [3.134, 2.062, 13.166], [0.981, 7.496, 11.048], [3.377, 1.341, 7.442], [10.255, 9.01, 12.947], [1.363, 6.176, 6.965], [9.834, 0.056, 12.603], [5.959, 2.256, 6.252], [3.618, 9.161, 12.766], [1.162, 3.162, 7.328], [6.44, 9.789, 7.21], [9.218, 4.459, 12.512], [1.224, 6.124, 10.178], [9.706, 0.112, 10.98], [8.837, 1.728, 7.473], [5.156, 6.067, 6.133], [8.263, 9.516, 9.028], [6.666, 4.734, 7.872], [5.213, 7.354, 9.33], [10.386, 4.785, 13.626], [4.788, 8.552, 5.586], [5.824, 1.786, 12.757], [4.892, 5.86, 10.018], [4.737, 2.256, 7.352], [7.109, 0.603, 10.838], [1.644, 3.34, 8.884], [6.424, 5.077, 6.278], [6.864, 0.567, 12.432], [8.34, 0.517, 13.15], [5.31, 7.153, 12.852], [1.067, 3.68, 13.326], [8.926, 6.031, 8.143], [8.643, 1.626, 9.08], [3.774, 10.405, 6.858], [4.6, 2.799, 13.111], [9.049, 5.419, 11.229], [4.245, 7.67, 8.09], [7.83, 5.786, 5.778], [5.054, 8.432, 10.542], [1.404, 4.589, 6.642], [0.404, 6.329, 13.334], [10.432, 7.525, 12.317], [8.938, 6.659, 6.632], [8.978, 0.225, 6.86], [0.492, 1.073, 13.134], [2.813, 1.052, 8.94], [10.412, 5.2, 10.376], [2.526, 2.4, 9.824], [1.651, 2.145, 11.13], [3.997, 4.722, 10.776], [7.013, 5.014, 13.702], [8.029, 9.513, 7.418], [3.214, 9.822, 21.07], [10.701, 1.808, 26.55], [5.453, 9.642, 25.449], [1.955, 8.202, 26.973], [7.202, 1.806, 26.55], [9.537, 4.507, 19.377], [10.701, 7.058, 26.549], [3.197, 4.936, 21.014], [3.703, 8.525, 25.156], [8.951, 9.644, 25.452], [3.703, 7.054, 26.546], [10.195, 7.409, 21.867], [1.949, 5.762, 26.915], [1.952, 4.391, 25.447], [3.548, 0.613, 22.822], [8.947, 5.764, 26.922], [3.765, 5.848, 22.848], [9.069, 1.876, 23.303], [8.953, 2.956, 26.976], [2.821, 4.888, 15.912], [7.203, 3.277, 25.16], [7.995, 4.766, 20.475], [8.954, 8.206, 26.976], [5.452, 8.203, 26.975], [8.951, 4.394, 25.45], [7.373, 7.459, 14.886], [10.602, 0.81, 22.921], [9.783, 0.697, 19.859], [6.772, 2.796, 22.197], [3.702, 3.274, 25.155], [5.45, 2.953, 26.974], [1.202, 2.204, 17.981], [8.947, 0.515, 26.924], [10.69, 0.555, 24.965], [5.433, 10.578, 23.196], [7.304, 6.889, 22.11], [1.955, 2.953, 26.974], [3.698, 0.55, 24.964], [8.546, 8.735, 21.568], [1.93, 9.768, 23.274], [9.041, 4.739, 23.277], [7.278, 4.705, 22.349], [2.007, 7.013, 22.94], [1.866, 1.864, 23.207], [7.659, 9.806, 17.052], [1.953, 9.641, 25.448], [10.701, 8.529, 25.161], [7.198, 0.554, 24.964], [1.949, 0.512, 26.917], [5.452, 4.392, 25.447], [3.699, 5.8, 24.963], [8.184, 0.38, 21.073], [3.886, 8.185, 15.458], [7.202, 7.055, 26.549], [7.196, 5.803, 24.963], [7.302, 1.06, 22.796], [8.889, 9.696, 23.292], [11.217, 5.742, 18.671], [5.453, 0.512, 26.92], [11.001, 1.801, 21.084], [7.203, 8.528, 25.161], [5.369, 4.755, 23.261], [10.69, 5.804, 24.964], [1.534, 8.488, 21.722], [10.766, 5.707, 22.816], [10.702, 3.279, 25.161], [3.702, 1.805, 26.547], [2.009, 3.113, 21.562], [5.452, 5.761, 26.919], [4.219, 9.209, 18.568], [10.948, 4.713, 21.046], [1.971, 4.49, 23.243], [3.414, 5.823, 18.342], [9.714, 7.966, 16.866], [5.23, 5.875, 15.54], [10.596, 9.859, 21.276], [2.814, 2.258, 16.416], [4.899, 3.258, 14.657], [6.178, 7.668, 21.817], [3.031, 1.131, 18.722], [4.894, 7.277, 22.097], [3.618, 1.954, 21.355], [4.542, 4.198, 12.245], [10.957, 0.426, 18.285], [6.153, 9.634, 12.71], [9.803, 2.595, 19.031], [7.336, 7.219, 18.03], [10.833, 3.249, 16.572], [9.014, 9.021, 19.444], [6.244, 6.376, 14.287], [9.769, 4.738, 15.089], [4.814, 3.79, 17.455], [5.576, 0.686, 19.774], [9.168, 4.727, 17.416], [2.251, 5.59, 19.492], [9.911, 4.244, 16.393], [4.501, 0.3, 15.048], [6.534, 8.853, 21.255], [2.194, 7.221, 20.217], [3.855, 3.597, 16.11], [8.416, 8.491, 17.796], [3.45, 9.561, 14.605], [1.99, 3.583, 19.294], [4.058, 10.532, 19.573]]}, "run_times": ["melt and quench of 2 cells with the learned potential PET-MAD, 64 runs (176 atoms): 3,810 to 7,221 s each on 4 vCPUs (AMD EPYC).", "r²SCAN relaxation, 127 runs (176 atoms): 197 to 989 s each on 16 vCPUs (AMD EPYC, Intel Xeon).", "HSE06 single point, 3 runs (176 atoms): 1,290 to 1,454 s each on 16 vCPUs (AMD EPYC, Intel Xeon)."]}